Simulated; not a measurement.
{"material": "amorphous Ge₃₂Sb₂₉Te₂₉Se₁₀", "nominal_atomic_percent": {"Ge": 32.0, "Sb": 29.0, "Se": 10.0, "Te": 29.0}, "how_its_cells_were_made": "A learned potential (a NEP) cooled 6 melts of about 100 atoms (starting temperature 1200 K) at 0.7 K/ps, under 0.3 GPa, and another, PET-MAD, annealed them. VASP, in r²SCAN+rVV10 without spin, then relaxed each glass's atoms and volume at 0 K. The melts were cooled under a load, which was chosen to bring six trial glasses near their measured densities. So fast a quench leaves more disorder than a real glass has, and the composition may really crystallise or unmix.", "cell": "Number 1 of 6. One cell's values scatter about the glass's.", "atoms_in_the_cell": {"Ge": 31, "Sb": 28, "Se": 10, "Te": 28}, "structure": {"method": "A learned potential's quench, last relaxed in r²SCAN+rVV10 by our DFT code.", "cubic_cell_side_angstrom": 14.386, "positions_angstrom": {"Ge": [[12.15, 2.96, 10.15], [1.37, 5.29, 2.69], [8.81, 3.8, 8.54], [8.63, 7.61, 7.6], [4.32, 3.6, 9.94], [0.17, 2.8, 9.49], [0.03, 11.39, 10.53], [2.8, 1.33, 7.7], [11.49, 8.62, 10.82], [11.99, 6.25, 11.23], [1.09, 9.2, 3.79], [9.22, 8.75, 9.8], [14.24, 1.75, 3.04], [5.96, 9.02, 4.23], [2.63, 0.2, 10.23], [6.72, 9.5, 12.94], [8.12, 6.07, 3.06], [1.91, 12.64, 2.58], [12.97, 5.82, 0.19], [7.87, 9.62, 0.75], [3.85, 9.83, 10.0], [7.49, 2.79, 5.24], [7.9, 11.7, 2.1], [9.55, 7.66, 4.38], [7.96, 9.01, 5.66], [1.07, 7.93, 11.52], [10.88, 5.14, 13.2], [13.89, 5.72, 4.25], [3.25, 2.21, 1.17], [9.04, 0.27, 10.08], [1.72, 13.09, 5.02]], "Sb": [[0.7, 11.87, 13.15], [0.41, 5.03, 8.06], [3.9, 7.6, 5.21], [7.94, 13.99, 7.47], [11.29, 13.1, 0.8], [8.5, 1.9, 12.35], [8.19, 1.45, 1.55], [10.07, 8.24, 0.31], [6.42, 7.78, 1.92], [11.89, 9.91, 13.17], [5.24, 13.0, 7.85], [4.99, 13.21, 14.32], [11.14, 1.38, 2.01], [7.74, 0.33, 4.26], [6.1, 4.98, 4.48], [5.7, 10.15, 8.09], [10.59, 0.68, 4.78], [3.99, 9.52, 12.81], [8.95, 4.38, 1.04], [3.94, 11.07, 1.56], [8.49, 13.37, 0.03], [11.45, 8.74, 2.83], [8.09, 11.14, 9.39], [4.78, 6.29, 10.56], [12.8, 13.43, 9.88], [6.5, 4.94, 13.91], [2.8, 7.54, 2.49], [5.67, 11.65, 3.78]], "Se": [[4.72, 0.41, 2.01], [10.71, 1.56, 8.8], [14.02, 14.35, 4.69], [8.49, 4.14, 11.07], [10.57, 6.8, 6.41], [0.58, 4.57, 0.53], [14.33, 5.73, 11.39], [7.02, 11.54, 11.8], [11.54, 5.09, 9.18], [3.07, 12.94, 12.51]], "Te": [[13.52, 9.23, 9.32], [11.84, 5.72, 2.6], [6.62, 2.17, 7.69], [13.85, 14.28, 12.38], [3.24, 6.79, 13.04], [5.32, 14.34, 10.34], [2.77, 7.59, 9.09], [0.97, 0.21, 1.06], [2.76, 10.32, 5.47], [11.72, 2.65, 12.71], [3.68, 0.52, 5.29], [4.9, 4.48, 1.85], [13.98, 8.28, 14.21], [10.39, 11.71, 3.17], [9.19, 11.18, 6.2], [13.6, 3.69, 5.84], [10.02, 3.44, 5.36], [13.99, 7.94, 5.54], [3.05, 4.04, 7.45], [0.17, 0.93, 7.67], [2.09, 2.77, 11.36], [2.37, 3.02, 3.72], [14.15, 11.08, 2.53], [5.68, 2.41, 12.9], [8.02, 7.55, 11.79], [10.42, 12.61, 11.17], [6.76, 5.82, 7.89], [2.11, 11.62, 8.99]]}}, "density": {"method": "The volume that VASP's r²SCAN+rVV10 gave after the learned potential's quench.", "known_error": "It was about 4% under the measured density in 32 chalcogenide glasses and films.", "g_per_cm3": 5.59}, "thermal_conductivity": {"method": "Calculated by the harmonic theory of Allen and Feldman, in r²SCAN+rVV10 without spin, by our plane-wave PAW DFT code. That relaxed the cell's atoms again at its volume, to 0.003 eV/Å, and found its force constants by perturbation theory, at 300 eV and Γ. They were interpolated to 4×4×4 wavevectors. The long-ranged forces of the Born charges are left out in this cell, where the filled and empty levels at that k-point, which may be a defect's, lie within 0.5 eV, and the levels there are smeared by 0.05 eV. A mode's diffusivity sums its couplings to the others by the heat flux, and we gave that sum's delta function a Gaussian's standard deviation of 0.33 meV, which is four spacings of the lower half of the modes. The modes have Bose–Einstein statistics, and the structure is frozen at every temperature. Anharmonicity, the long free paths of sound waves, any electrons' heat and a film's interfaces are left out.", "known_error": "It usually reads low, and it failed its check on changes. For about 35 chalcogenide glasses and films at room temperature, it gave a median of about 0.75 of the measured value, and 0.6 to 1.15 for eight in ten. Most bulk selenides read about 0.7, as did Ge₂Sb₂Te₅, the best-measured film, while one laboratory's films and two Te-rich glasses mostly read high. It followed the changes among bulk Ge–Ga–Se glasses, but among like tellurides it did worse than assuming none. Other temperatures are unchecked, and many such glasses soften or crystallise below 600 K.", "at_300_k_w_per_m_k": 0.158, "along_x_y_and_z_at_300_k_w_per_m_k": [0.159, 0.163, 0.153], "by_temperature_w_per_m_k": {"100 K": 0.147, "150 K": 0.154, "200 K": 0.156, "250 K": 0.157, "300 K": 0.158, "400 K": 0.159, "500 K": 0.159, "600 K": 0.159}}, "run_times": ["r²SCAN+rVV10 relaxation, perturbation theory and Allen–Feldman sums in our DFT code (97 atoms): 897 s on 16 vCPUs (AMD EPYC)."]}